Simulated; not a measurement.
{"material": "amorphous Al₅₇Si₁₉Lu₁₅Ba₉ oxide", "family": "amorphous high-κ oxides", "design": {"base": "Al", "second": "Ba", "second_percent": 9, "third": "Lu", "third_percent": 15, "fourth": "Si", "fourth_percent": 19, "nitrogen": 0}, "nominal_atomic_percent": {"Al": 22.35, "Ba": 3.53, "Lu": 5.88, "O": 60.78, "Si": 7.45}, "method": "The learned potential PET-MAD-S 1.6 cooled 6 melts of about 99 atoms (starting temperature 3300 to 4100 K) at 73 to 91 K/ps, with its pressure corrected to DFT's, to 45% of their starting temperature, and then to 300 K in a few ps. r²SCAN+rVV10 then relaxed each glass's atoms and volume at 0 K. Springs kept the hot anions from pairing. So fast a quench leaves more disorder than a real glass has, and the composition may really crystallise or unmix. VASP then calculated the cells in r²SCAN+rVV10 at one k-point, without spin. A cell counts as relaxed if no force is over 0.15 eV/Å. A learned potential proposes how the ions follow a strain or a field, and directions in which it slides are pinned. That can leave one cell's modulus a fifth too high. The moduli are Voigt's averages, an upper bound. Neighbours are counted within 1.32 times the cation's usual distance to its three nearest anions, and their means are over the cations. The mean bond length averages each kind of bond's median. The formation energy is from the elements' crystals and molecules, whose runs had their own cutoff and k-meshes, with no correction. The electrons' responses are plain r²SCAN's. The spectrum is of independent electrons on a finer mesh, with the empty bands raised by HSE06's shift. Tauc's line is fitted where α is 30,000 to 200,000 per cm, and no gap is given where it ends well below the cells' lowest transitions. The index is at 633 nm, from ε∞ in a finite field, with that spectrum's dispersion.", "check_against_measurements": {"summary": "Against measurements on dense films and bulk glasses of oxides and oxynitrides, this method's mean error, and its root-mean-square error in a change, were: density 1% low and 5% (45 cases); Young's modulus 18% low and 21% (29 cases); index 1% high and 3% (34 cases); dielectric constant κ 3% low and 37% (76 cases); Tauc gap 13% low and 23% (31 cases, and 1 with no value). Over amorphous materials of all sorts, they were 1% high and 2% for 50 bond lengths, and 1% high and 13% for 53 coordination numbers. No formation energy or thermal conductivity was compared.", "properties": {"density": {"bar": "met", "least_change_taken_as_resolved": "12%"}, "Young's modulus": {"bar": "missed, with an error in a change of 21% (23% among films), against a bar of 11% and 64% for predicting no change", "least_change_taken_as_resolved": "26%"}, "refractive index": {"bar": "missed, with an error in a change of 4.1% among films, against a bar of 3.5% and 19% for predicting no change", "least_change_taken_as_resolved": "7%"}, "dielectric constant κ": {"bar": "missed, with an error in a change of 37% (45% among films), against a bar of 15% and 90% for predicting no change", "least_change_taken_as_resolved": "57%"}, "Tauc gap": {"bar": "missed, with an error in a change of 23%, against a bar of 9% and 39% for predicting no change", "least_change_taken_as_resolved": "26%"}, "mean bond length": {"bar": "missed, with an error in a change of 2.7% among films, against a bar of 2% and 22% for predicting no change", "least_change_taken_as_resolved": "4%"}, "mean coordination number": {"bar": "missed, with an error in a change of 13% (15% among films), against a bar of 10% and 69% for predicting no change", "least_change_taken_as_resolved": "17%"}}}, "density_g_per_cm3": {"mean": 4.2, "standard_error": 0.084, "cells": 6}, "youngs_modulus_gpa": {"mean": 102.754, "standard_error": 5.391, "cells": 6}, "refractive_index": {"mean": 1.674, "standard_error": 0.014, "cells": 4}, "static_dielectric_constant": {"mean": 8.393, "standard_error": 0.388, "cells": 4}, "tauc_gap_ev": {"mean": 5.837, "standard_error": 0.053, "cells": 4}, "mean_coordination": {"mean": 4.897, "standard_error": 0.078, "cells": 6}, "mean_bond_length_angstrom": {"mean": 2.018, "standard_error": 0.017, "cells": 6}, "formation_energy_ev_per_atom": {"mean": -3.271, "standard_error": 0.01, "cells": 6}, "reuss_lower_bound_on_youngs_modulus_gpa": 96.328, "neighbours": {"Al": {"O": {"number": 4.278, "median_distance_angstrom": 1.776}}, "Ba": {"O": {"number": 8.476, "median_distance_angstrom": 2.88}}, "Lu": {"O": {"number": 6.229, "median_distance_angstrom": 2.264}}, "O": {"Al": {"number": 1.576, "median_distance_angstrom": 1.776}, "Ba": {"number": 0.493, "median_distance_angstrom": 2.88}, "Lu": {"number": 0.604, "median_distance_angstrom": 2.264}, "Si": {"number": 0.488, "median_distance_angstrom": 1.625}}, "Si": {"O": {"number": 4.0, "median_distance_angstrom": 1.625}}}, "spectrum": {"note": "Near and below the gap it includes the defect states that so fast a quench leaves.", "photon_energy_ev": [4.8, 5.3, 5.8, 6.3, 6.8, 7.3, 7.8, 8.3, 8.8], "epsilon_2": [0.0, 0.006, 0.033, 0.114, 0.25, 0.464, 0.841, 1.331, 1.823]}, "notes_on_the_results": {"remarks": ["HSE06's highest filled and lowest empty levels at Γ, which may be a defect's, lie 5.05, 5.08, 5.29, 5.11 eV apart in the cells. It puts the six levels on each side of the gap 1.17 eV further apart, on average, than r²SCAN does.", "Tauc's line is fitted to the cells' mean r²SCAN spectrum of independent electrons, raised by that much, where α is 30,000 to 200,000 cm⁻¹. α first reaches 10,000 cm⁻¹ at 6.05 eV and 100,000 cm⁻¹ at 7.40 eV.", "The cells' own indices are 1.706, 1.666, 1.642, 1.682, and those cells' mean density is 4.131 g/cm³."]}, "run_times": ["melt and quench on the learned potential PET-MAD-S 1.6 (with VASP's single points, to correct its pressure), 6 runs (97 to 100 atoms): 5,045 to 8,694 s each on 4 vCPUs (AMD EPYC).", "r²SCAN+rVV10 relaxation in VASP, 6 runs (97 to 100 atoms): 695 to 1,585 s each on 16 vCPUs (AMD EPYC, Intel Xeon).", "r²SCAN response to a field in VASP, 4 runs (99 to 100 atoms): 1,557 to 2,490 s each on 16 vCPUs (AMD EPYC).", "r²SCAN+rVV10 force constants in VASP, 4 runs (99 to 100 atoms): 661 to 1,089 s each on 16 vCPUs (AMD EPYC, Intel Xeon).", "r²SCAN+rVV10 elastic constants in VASP, 6 runs (97 to 100 atoms): 758 to 1,452 s each on 16 vCPUs (AMD EPYC, Intel Xeon).", "HSE06 levels in VASP, 4 runs (99 to 100 atoms): 201 to 259 s each on 16 vCPUs (AMD EPYC, Intel Xeon).", "r²SCAN optical spectrum in VASP, 4 runs (99 to 100 atoms): 340 to 765 s each on 16 vCPUs (AMD EPYC, Intel Xeon)."]}